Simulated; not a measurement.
{"formula": "HfO2", "space_group": "P2_1/c", "property": "an insulator's quasiparticle gap, as photoemission measures it", "method": {"name": "G₀W₀, starting from the crystal as relaxed in r²SCAN", "program": "dft", "settings": {"start": "PBE"}, "as_run": ["G₀W₀ from PBE, by the DFT code, on the structure that r²SCAN relaxed in the DFT code, with the screening's full dependence on frequency and without spin–orbit coupling or phonons."], "by_quantity": ["band gap, least direct gap: G₀W₀ from PBE"], "in_general": "One step of many-body perturbation theory corrects a starting functional's band edges for screened exchange and correlation. Excitons, phonons and spin–orbit coupling, which usually lower absorption edges, are left out. Started from r²SCAN it averaged 0.1 eV above 24 simple solids' measured gaps, and started from HSE06 0.3, scattering by 0.2. From r²SCAN, shallow filled d levels left gaps too narrow, by 1.4 eV in CuCl and 0.5 in ZnO, probably partly because our basis is incomplete. The DFT code calculates the quasiparticle levels. Our own scripts extrapolate them in plane waves and k-points, interpolate the corrections onto the crystal's denser bands, and for heavy atoms may estimate spin–orbit coupling from its effect in r²SCAN.", "caveats": ["One step of GW depends on its start. From PBE it usually leaves gaps too narrow, most with shallow filled d levels, or where it more than doubles PBE's gap."]}, "notes": ["G₀W₀ from PBE, by the DFT code, on the structure that r²SCAN relaxed in the DFT code, with the screening's full dependence on frequency and without spin–orbit coupling or phonons."], "caution": "Some of these results are doubtful; see the notes after them.", "values": {"band_gap_by_G₀W₀_from_PBE_in_eV": 5.94, "least_direct_gap_by_G₀W₀_from_PBE_in_eV": 6.03, "excess_of_the_least_direct_gap_over_the_band_gap_by_G₀W₀_from_PBE_in_eV": 0.09}, "structure": {"cell": {"a": 5.115, "b": 5.181, "c": 5.296, "beta": 99.48}, "sites": [["Hf", "4e", 0.2238, 0.0419, 0.2918], ["O", "4e", 0.0519, 0.7424, 0.5216], ["O", "4e", 0.4302, 0.1667, 0.6556]], "relaxed_in": "r²SCAN", "starting_structure": "a measured one from the Crystallography Open Database"}, "notes_on_the_results": {"notes": ["Band gap by G₀W₀: 5.94 eV, indirect, from Γ to the zone-boundary point k = (0.5, 0, 0). The least direct gap is 6.03 eV, at the zone-boundary point k = (0.5, 0, 0). Here k is in the reciprocal axes of the conventional cell.", "In PBE, G₀W₀'s two edge states lie 4.09 eV apart. With bare exact exchange in place of PBE's exchange and correlation they would lie 14.7 eV apart, so screening takes back 8.7 eV. The quasiparticles' weights Z are 0.76 at the top and 0.82 at the bottom.", "Convergence: 54 k-points, with the screening and the empty bands cut off at 100 eV, give an unconverged 5.55 eV. Extrapolating the mesh, from 27 and 54 points, changes that by 0.00 eV. Extrapolating the basis, by runs with harder PAW files and cutoffs of up to 260 eV on a coarser mesh, and by a remainder that is fitted to higher cutoffs in small cells, changes it by +0.39 eV. An edge lies between the mesh's points, where the correction is interpolated. The numerical error is about ±0.10 eV, mostly from the basis.", "Spin–orbit coupling changes r²SCAN's gap by under 0.02 eV."], "on_the_method": {"caveats": ["An edge lies between the mesh's points, where the correction is interpolated. The numerical error is about ±0.10 eV, mostly from the basis."], "uncertainty_of_the_calculation": {"band gap": "0.1 eV"}}}, "run_times": {"this_calculation": ["G₀W₀@PBE quasiparticle energies with their ground state, 5 runs (12 atoms): from 31 s (4 k-points, 390 bands, 100 eV screening cutoff) to 11 min (4 k-points, 1,394 bands, 260 eV screening cutoff) on 4 vCPUs (Intel Xeon), summing to 22 min.", "G₀W₀@PBE quasiparticle energies with their ground state (12 atoms, 54 k-points, 390 bands, 100 eV screening cutoff): 8.2 min on 16 vCPUs (AMD EPYC).", "r²SCAN single point with band energies, 2 runs (12 atoms, 72 k-points): 8 s (bands at 18 k-points) and 8 s (bands at 1 k-point) on 4 vCPUs (Intel Xeon).", "r²SCAN+SOC single point with band energies (12 atoms, 72 k-points, with a search for the band edges over many further k-points): 9 s on 16 vCPUs (AMD EPYC).", "Together these used 3.7 vCPU-hours."]}}